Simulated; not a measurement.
{"formula": "La3Ni2B2N3", "space_group": "I4/mmm", "property": "surface energy and work function", "of": {"face": "(1 1 0)", "termination": "half a plane of Ni, with La3B2N3 at 1.33 Å beneath it as cut"}, "method": {"name": "r²SCAN on a slab", "program": "dft", "known_error": "In our r²SCAN tests, work functions were 0.2 eV too low on average and up to 0.7 (37 faces of 16 crystals), and five elements' mean surface energies within 21% of measurement; compounds' are untested."}, "notes": ["The slab has no spin, so any moment that Ni would take up at the face is left out.", "The surface stress is rough: in our test on one face of a metal, it went from 0.8 to 1.9 N/m with the mesh and the thickness.", "The cut leaves half of one plane on each side, and a face that ends in a whole plane can have very different values.", "The cut breaks 18.9 La–La (3.72 to 3.76 Å), 11.3 La–N (2.66 Å), 7.6 La–Ni (3.02 Å), 7.6 Ni–B (2.12 Å) and 3.8 Ni–Ni (2.66 Å) bonds per nm², besides 7.6 La–B (3.00 Å) contacts, for the two new faces together.", "The slab is bare and stoichiometric. A learned potential (PET-OMat) chose its cut and starting positions, from which r²SCAN relaxed it. A reconstruction may have been missed, and no other thickness was tried."], "values": {"surface_energy_J_per_m2": 1.07, "work_function_eV": 2.51, "tensile_surface_stress_averaged_over_directions_N_per_m": 1.2, "outer_atoms_move_out_from_slab_middle_A": {"Ni": -0.28}}, "structure": {"cell": {"a": 3.761, "c": 19.882}, "sites": [["La", "2a", 0, 0, 0], ["La", "4e", 0, 0, 0.3691], ["Ni", "4d", 0, 0.5, 0.25], ["B", "4e", 0, 0, 0.2006], ["N", "2b", 0, 0, 0.5], ["N", "4e", 0, 0, 0.1279]], "relaxed_in": "r²SCAN", "starting_structure": "a measured one from the Crystallography Open Database", "slab": {"atoms": 80, "thickness_A": 10.6, "surface_cell": {"a": 5.32, "b": 19.88, "gamma": 90.0}}}, "ground_state": {"method": "r²SCAN", "program": "dft", "energy_above_hull_meV_per_atom": 14, "magnetic_order": "none"}, "notes_on_the_results": {"notes": ["Another cut of this face gives 1.14 J/m², as the mean of its two sides."]}, "run_times": {"this_property": ["The learned potential PET-OMat, first guess at the structure, which DFT may not use (10 atoms): 9 s on 4 vCPUs (AMD EPYC).", "The learned potential PET-OMat, screening and relaxations of candidate slabs, 3 runs (at most 112 atoms): from 61 s (1 face) to 4.5 min (13 faces) on 16 vCPUs, summing to 6.9 min.", "r²SCAN relaxation in a fixed cell, 5 runs (cell with vacuum): from 21 s (20 atoms, 100 k-points, 6 steps) to 3.3 min (80 atoms, 14 k-points, 8 steps) on 16 vCPUs (AMD EPYC), summing to 8.7 min.", "r²SCAN single point, 10 runs: from 22 s (20 atoms, 225 k-points, cell with vacuum) to 2.6 min (80 atoms, 33 k-points, cell with vacuum) on 16 vCPUs (AMD EPYC), summing to 12 min.", "Together these used 7.5 vCPU-hours.", "These runs were for 5 cuts of its faces together."]}}